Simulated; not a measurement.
{"formula": "SmSnF7", "space_group": "P2_1/c", "property": "phonon spectrum", "method": {"name": "harmonic phonons by finite displacements in r²SCAN", "program": "Our DFT code for the forces and phonopy 4.13 for the interpolation, with our own scripts for the force constants and sums", "known_error": "In our tests of r²SCAN on insulators without moments, the highest optical frequency at Γ, without any longitudinal shift, was typically 1.3% from the measured one (91 crystals) and the entropy at 298 K 1.2% (62), with nine in ten within about 6 and 4%, but one soft polar mode was 30% too low."}, "notes": ["The force constants are from frozen waves at 8 distinct wavevectors, on a superlattice that is at least 11 Å across.", "The LO–TO splitting is from Born charges and ε∞ found by perturbation theory in our DFT code with r²SCAN.", "The sums over the modes are given whether or not the crystal survives to each temperature, and leave out anharmonicity and thermal expansion.", "The sums also lack the part of the 4f electrons that are held in the core.", "An instability between the calculated wavevectors could be missed, as could a weak one to a uniform strain.", "The Debye temperature is that of a Debye spectrum with the same mean frequency, and can lie far from the usual one, which rests on the sound waves.", "The dispersion's lines are in the reciprocal axes of the conventional cell, and run from Γ up to the wave that doubles the primitive cell. A point with * is interpolated, which is least sure for the lowest branches, and can make a real mode imaginary. At ζ = 0 the longitudinal modes have their shift for that direction. Only the lowest and the highest modes are listed, and … stands for the rest.", "Wavevectors q are in the reciprocal axes of the conventional cell.", "Our tests of these vibrations against measurement had no crystal with a partly filled 4f shell in the core.", "The values leave out spin–orbit coupling.", "The remaining notes are on the crystal's structure and ground state.", "Sm is calculated as trivalent, with its 4f electrons held in the core, so their moment and levels are left out. Its PAW file is pslibrary's, regenerated with an added f projector that was set by agreement with VASP.", "Sm's empty 4f level may really lie below the conduction band, and narrow the gap.", "The gap in r²SCAN is usually too narrow, unless a real 4f level lies inside it.", "The ground state's values with spin–orbit coupling are our DFT code's without it, plus the changes that VASP finds in r²SCAN, since our DFT code can't add it with our PAW files that hold 4f electrons in the core."], "caution": "The crystal's structure or ground state is in some doubt; see the notes after the results.", "values": {"has_imaginary_modes": false, "highest_frequency_cm-1": 647, "optical_frequencies_at_gamma_cm-1": [57, 65, 68, 69, 75, 75, 86, 87, 88, 92, 92, 96, 99, 107, 111, 115, 116, 120, 121, 124, 134, 135, 138, 140, 143, 143, 144, 144, 146, 152, 155, 155, 159, 161, 164, 164, 169, 177, 179, 180, 181, 183, 185, 191, 192, 197, 197, 198, 210, 210, 213, 220, 233, 236, 242, 244, 248, 249, 250, 250, 251, 253, 254, 264, 267, 267, 272, 275, 276, 277, 284, 287, 294, 294, 297, 301, 308, 398, 398, 432, 445, 466, 475, 476, 478, 480, 483, 487, 546, 547, 549, 550, 551, 555, 557, 558, 562, 566, 581, 612, 612, 621, 630, 636, 647], "frequencies_at_zone_boundary_cm-1": {"q = (1/2, 0, 0)": [35, 38, 51, 52, 60, 62, 68, 81, 84, 86, 89, 90, 92, 97, 101, 102, 103, 107, 110, 112, 120, 122, 124, 124, 128, 136, 137, 138, 142, 145, 146, 147, 149, 155, 156, 158, 159, 161, 169, 172, 173, 177, 179, 180, 182, 185, 192, 198, 202, 203, 204, 210, 217, 218, 222, 231, 239, 240, 242, 248, 250, 252, 253, 259, 259, 261, 266, 267, 270, 271, 274, 277, 286, 287, 288, 290, 297, 298, 299, 303, 398, 399, 441, 449, 476, 476, 477, 477, 487, 491, 501, 506, 550, 550, 553, 553, 555, 556, 563, 564, 610, 612, 614, 616, 630, 630, 632, 635], "q = (1/2, 1/2, 0)": [44, 44, 64, 64, 68, 68, 81, 81, 86, 86, 93, 93, 100, 100, 104, 104, 109, 109, 117, 117, 125, 125, 129, 129, 132, 132, 138, 138, 150, 150, 152, 152, 154, 154, 160, 160, 164, 164, 170, 170, 171, 171, 175, 175, 186, 186, 190, 190, 194, 194, 202, 202, 218, 218, 226, 226, 230, 230, 243, 243, 250, 250, 251, 251, 255, 255, 268, 268, 276, 276, 278, 278, 281, 281, 292, 292, 298, 298, 314, 314, 417, 417, 426, 426, 471, 471, 479, 479, 485, 485, 546, 546, 549, 549, 553, 553, 557, 557, 564, 564, 574, 574, 615, 615, 615, 615, 639, 639], "q = (0, 0, 1/2)": [46, 46, 52, 52, 59, 59, 72, 72, 81, 81, 83, 83, 88, 88, 98, 98, 104, 104, 116, 116, 121, 121, 125, 125, 132, 132, 139, 139, 143, 143, 149, 149, 155, 155, 156, 156, 163, 163, 166, 166, 176, 176, 186, 186, 191, 191, 192, 192, 202, 202, 211, 211, 218, 218, 228, 228, 242, 242, 246, 246, 248, 248, 252, 252, 260, 260, 263, 263, 268, 268, 273, 273, 286, 286, 289, 289, 302, 302, 306, 306, 398, 398, 437, 437, 472, 472, 477, 477, 479, 479, 515, 515, 550, 550, 552, 552, 554, 554, 557, 557, 609, 609, 620, 620, 626, 626, 644, 644], "q = (1/2, 0, 1/2)": [56, 56, 57, 57, 68, 68, 74, 74, 78, 78, 83, 83, 90, 90, 94, 94, 102, 102, 115, 115, 121, 121, 124, 124, 133, 133, 138, 138, 141, 141, 151, 151, 152, 152, 159, 159, 161, 161, 167, 167, 176, 176, 182, 182, 185, 185, 192, 192, 198, 198, 204, 204, 221, 221, 230, 230, 239, 239, 248, 248, 249, 249, 251, 251, 258, 258, 268, 268, 274, 274, 275, 275, 286, 286, 288, 288, 297, 297, 302, 302, 399, 399, 450, 450, 474, 474, 477, 477, 482, 482, 508, 508, 550, 550, 552, 552, 558, 558, 560, 560, 610, 610, 615, 615, 630, 630, 638, 638], "q = (1/2, 1/2, 1/2)": [57, 57, 62, 62, 74, 74, 82, 82, 85, 85, 91, 91, 97, 97, 99, 99, 108, 108, 116, 116, 124, 124, 128, 128, 140, 140, 141, 141, 147, 147, 149, 149, 151, 151, 152, 152, 169, 169, 169, 169, 176, 176, 178, 178, 184, 184, 189, 189, 197, 197, 202, 202, 219, 219, 222, 222, 234, 234, 238, 238, 249, 249, 249, 249, 255, 255, 265, 265, 277, 277, 280, 280, 286, 286, 293, 293, 303, 303, 308, 308, 420, 420, 421, 421, 473, 473, 477, 477, 511, 511, 511, 511, 552, 552, 552, 552, 554, 554, 556, 556, 609, 609, 610, 610, 623, 623, 623, 623], "q = (0, 1/2, 0)": [61, 61, 68, 68, 72, 72, 85, 85, 88, 88, 94, 94, 99, 99, 105, 105, 111, 111, 116, 116, 120, 120, 124, 124, 129, 129, 135, 135, 143, 143, 148, 148, 156, 156, 159, 159, 167, 167, 171, 171, 173, 173, 182, 182, 185, 185, 191, 191, 194, 194, 200, 200, 217, 217, 226, 226, 234, 234, 242, 242, 246, 246, 248, 248, 256, 256, 265, 265, 277, 277, 280, 280, 287, 287, 294, 294, 299, 299, 307, 307, 418, 418, 426, 426, 478, 478, 482, 482, 488, 488, 517, 517, 550, 550, 554, 554, 557, 557, 563, 563, 604, 604, 615, 615, 616, 616, 627, 627], "q = (0, 1/2, 1/2)": [68, 68, 69, 69, 75, 75, 83, 83, 85, 85, 89, 89, 97, 97, 101, 101, 116, 116, 117, 117, 123, 123, 123, 123, 135, 135, 137, 137, 144, 144, 144, 144, 154, 154, 159, 159, 166, 166, 166, 166, 176, 176, 177, 177, 186, 186, 188, 188, 198, 198, 199, 199, 217, 217, 229, 229, 238, 238, 238, 238, 245, 245, 249, 249, 258, 258, 265, 265, 276, 276, 283, 283, 290, 290, 292, 292, 300, 300, 304, 304, 421, 421, 422, 422, 478, 478, 478, 478, 505, 505, 507, 507, 551, 551, 553, 553, 558, 558, 560, 560, 610, 610, 611, 611, 620, 620, 621, 621]}, "dispersion_cm-1": {"(ζ, 0, 0)": {"ζ = 0": [0, 0, 0, 57, 65, 68, 69, 75, 75, 86, 87, 88, 92, 92, 96, 103, 107, "…", 621, 630, 636, 639, 647], "ζ = 1/4*": [20, 23, 51, 58, 62, 66, 67, 74, 78, 83, 86, 88, 92, 93, 99, "…", 619, 627, 632, 637, 642], "ζ = 1/2": [35, 38, 51, 52, 60, 62, 68, 81, 84, 86, 89, 90, 92, 97, 101, "…", 616, 630, 630, 632, 635]}, "(0, ζ, 0)": {"ζ = 0": [0, 0, 0, 57, 65, 69, 69, 75, 75, 86, 87, 88, 92, 92, 96, 99, 107, "…", 621, 630, 630, 636, 647], "ζ = 1/4*": [35, 53, 55, 64, 69, 73, 78, 79, 83, 83, 94, 96, 98, 100, 100, "…", 618, 622, 623, 631, 634], "ζ = 1/2": [61, 61, 67, 67, 72, 72, 85, 85, 88, 88, 94, 94, 99, 99, 105, 105, 111, 111, 116, 116, 120, 120, 124, 124, 129, 129, 135, 135, 143, 143, "…", 563, 563, 604, 604, 615, 615, 617, 617, 627, 627]}, "(0, 0, ζ)": {"ζ = 0": [0, 0, 0, 57, 65, 68, 69, 75, 75, 86, 87, 88, 92, 92, 96, 99, 107, "…", 621, 630, 636, 640, 647], "ζ = 1/4*": [24, 27, 34, 58, 65, 68, 72, 75, 77, 77, 82, 89, 91, 94, 94, "…", 622, 628, 632, 641, 646], "ζ = 1/2": [46, 46, 52, 52, 59, 59, 72, 72, 81, 81, 83, 83, 88, 88, 98, 98, 104, 104, 116, 116, 121, 121, 125, 125, 132, 132, 139, 139, 143, 143, "…", 557, 557, 609, 609, 620, 620, 626, 626, 644, 644]}}, "density_of_states": {"bin_width_cm-1": 40, "percent_of_modes": [1, 7, 12, 14, 13, 8, 12, 8, 0, 0, 3, 4, 4, 7, 2, 7, 0]}, "mean_frequency_cm-1": 271, "mean_frequency_by_element_cm-1": {"Sm": 152, "Sn": 230, "F": 293}, "debye_temperature_of_the_mean_frequency_K": 519, "widest_gap_cm-1": 84, "branch_groups": [{"branches": 80, "range_cm-1": [0, 314], "kinetic_energy_percent": {"F": 73, "Sm": 15, "Sn": 12}}, {"branches": 4, "range_cm-1": [398, 452], "kinetic_energy_percent": {"F": 95}}, {"branches": 16, "range_cm-1": [466, 566], "kinetic_energy_percent": {"F": 91}}, {"branches": 8, "range_cm-1": [574, 647], "kinetic_energy_percent": {"F": 93}}], "zero_point_energy_meV_per_atom": 50.3, "vibrational_free_energy_meV_per_atom": {"50 K": 50, "100 K": 47, "200 K": 34, "298 K": 12, "600 K": -96, "1000 K": -297}, "vibrational_entropy_J_per_K_mol_atoms": {"50 K": 2.2, "100 K": 7.7, "200 K": 17.9, "298 K": 25.8, "600 K": 41.6, "1000 K": 54.0}, "isochoric_heat_capacity_J_per_K_mol_atoms": {"50 K": 4.8, "100 K": 11.3, "200 K": 18.1, "298 K": 21.0, "600 K": 23.8, "1000 K": 24.5}, "isochoric_specific_heat_at_298_K_J_per_g_K": 0.471, "mean_on_site_force_constant_N_per_m": {"Sm": 265, "Sn": 574, "F": 130}, "rms_displacement_along_one_axis_at_298_K_Å": {"Sm": 0.075, "Sn": 0.075, "F": 0.124}, "rms_displacement_along_one_axis_at_0_K_Å": {"Sm": 0.032, "Sn": 0.032, "F": 0.067}, "rms_displacement_by_axis_at_298_K_Å": {"Sm": {"a": 0.072, "b": 0.077, "c": 0.076}, "Sn": {"a": 0.077, "b": 0.078, "c": 0.073}, "F": {"a": 0.124, "b": 0.129, "c": 0.124}}}, "structure": {"cell": {"a": 9.046, "b": 5.63, "c": 12.172, "beta": 117.96}, "sites": [["Sm", "4e", 0.1877, 0.2413, 0.265], ["Sn", "4e", 0.2726, 0.7445, 0.0425], ["F", "4e", 0.027, 0.7394, 0.9464], ["F", "4e", 0.035, 0.5935, 0.7316], ["F", "4e", 0.2572, 0.5483, 0.1713], ["F", "4e", 0.2708, 0.0255, 0.1382], ["F", "4e", 0.2814, 0.0487, 0.4563], ["F", "4e", 0.2893, 0.5515, 0.4175], ["F", "4e", 0.4822, 0.231, 0.3611]], "relaxed_in": "r²SCAN", "starting_structure": "a calculated one from the Materials Project"}, "ground_state": {"method": "r²SCAN", "program": "our DFT code", "energy_above_hull_meV_per_atom": 0, "magnetic_order_without_4f_moments": "none"}, "notes_on_the_results": {"notes": ["The optical frequencies at Γ are without the shift of the longitudinal modes, which takes none above the highest.", "The zone's boundary is listed only where a wave doubles the cell. The softest mode there has 40% of its kinetic energy on Sm, 31% on F and 29% on Sn, and moves the atoms mostly along b.", "The remaining notes are on the crystal's structure and ground state.", "Learned potentials relaxed some other structures of this formula and put them higher, and DFT didn't calculate them, so one may still be lower."]}, "run_times": {"this_property": ["Our DFT code, r²SCAN single point, 247 runs: from 14 s (36 atoms, 32 k-points) to 2.4 min (72 atoms, 16 k-points) on 16 vCPUs, summing to 4.2 h.", "Our DFT code, r²SCAN DFPT permittivity and Born charges with their ground state (36 atoms, 24 k-points): 6.2 min on 16 vCPUs (Intel Xeon).", "phonopy, phonon spectrum and thermal properties from given force constants (36 atoms): 9 s on 4 vCPUs (AMD EPYC).", "phonopy, phonon density of states from given force constants (36 atoms): 4 s on 4 vCPUs (AMD EPYC).", "phonopy, phonon dispersion from given force constants (36 atoms): 3 s on 4 vCPUs (AMD EPYC).", "Together these used 69 vCPU-hours."]}}